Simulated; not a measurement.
{"formula": "KB6", "space_group": "Pm-3m", "property": "relaxed structure and ground state", "method": {"name": "BLYP", "program": "dft", "in_general": "The crystal is relaxed with density functional theory in a plane-wave PAW code, using BLYP, a GGA functional, with spin. DFT starts from a learned potential's guess (PET-MAD or PET-OMat) where that lies near the starting structure, and from the starting structure too where the guess goes far. A few collinear magnetic orders are tried wherever a moment survives, and the relaxation keeps the starting symmetry unless such an order lowers it. All this is at 0 K, for perfectly ordered crystals, without zero-point energy, spin–orbit coupling, a Hubbard U or long-range dispersion forces."}, "values": {"volume_Å3_per_atom": 10.92, "density_g_per_cm3": 2.26, "formation_energy_eV_per_atom": -0.122, "band_gap_eV": 0.0, "magnetic_order": "none"}, "structure": {"cell": {"a": 4.244}, "sites": [["K", "1a", 0, 0, 0], ["B", "6f", 0.199, 0.5, 0.5]], "relaxed_in": "BLYP", "starting_structure": "a calculated one from the Materials Project", "before_relaxation": {"space_group": "Pm-3m", "cell": {"a": 4.212}, "sites": [["K", "1a", 0, 0, 0], ["B", "6f", 0.1989, 0.5, 0.5]]}}, "notes_on_the_results": {"notes": ["Relaxed KB₆: space group Pm-3m, 7 atoms in the primitive cell, 10.92 Å³ per atom, 2.26 g/cm³", "Neighbours: K has 24 B at 3.12 Å. B has 5 B (1 at 1.69 and 4 at 1.81 Å) and 4 K at 3.12 Å.", "Formation energy: −0.122 eV per atom, from bcc K (space group Im-3m) and α-rhombohedral B (space group R-3m).", "Magnetism: no moments survive from a start with parallel spins.", "Band gap (BLYP): none, so it is a metal. The density of states at the Fermi level, averaged over about 0.1 eV, is 0.17 per eV per atom."]}, "run_times": {"this_calculation": ["BLYP single point, 4 runs (7 atoms): from 3 s (128 k-points, spin-polarised) to 5 s (1,024 k-points) on 4 vCPUs (AMD EPYC), summing to 15 s.", "BLYP relaxation (7 atoms, 500 k-points, 6 steps): 8 s on 4 vCPUs (AMD EPYC).", "BLYP single point with band energies (7 atoms, 9×9×9 k-mesh, bands at 118 k-points): 5 s on 4 vCPUs (AMD EPYC).", "Together these used 1.9 vCPU-minutes."]}}